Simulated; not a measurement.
{"formula": "CsK3U2Te6", "space_group": "C2/m", "property": "orbital make-up of the electronic states", "method": {"name": "r²SCAN+rVV10, with Löwdin's projections of the states", "program": "our DFT code", "known_error": "In our tests on 61 crystals, our DFT code and VASP agreed within 0.05 eV on a centre and 1 point on a share nine times in ten, but another choice of orbitals often changes a share by 10 to 60% of itself, and typically moves a centre by 0.1 eV, or by 0.3 for an early metal's d and 0.7 for a metal's p."}, "notes": ["Our DFT code projects the states on free atoms' orbitals, made orthogonal by Löwdin's method, and our own script averages over energy, so counts and shares are approximate.", "A shell's centre is the mean energy of the middle 80% of its filled states, over all its element's atoms, and its marks are the means around their 10% and 90% points. Its count includes its share of the bonds, so a formally empty shell has one too.", "In reality the 5f states of U are much changed by spin–orbit coupling and by correlation, which are left out, so their figures are only a rough guide.", "Densities of states are of both spins, and are converged to about 5%, except beside narrow peaks and in dips. Those at the Fermi level are averaged over about 0.1 eV, so beside a steep edge they take in its tail.", "The empty d shells of Cs and K aren't projected on, though those of Ca, Sr and Ba are. So the other atoms' figures take in part of that weight, and can read up to about a fifth higher than they would beside one of those three.", "The rest of the states lies in shells that aren't named, such as most elements' outer s, or in no orbital, as between the atoms. Most metals' empty p shells aren't projected on, so their neighbours' counts and shares take in part of that weight.", "The d shell of U is wide enough to take in part of the neighbours' states, so its weight in the filled states and at the Fermi level can be too high.", "These states are calculated without spin–orbit coupling, which would split Cs 5p and Te 5p.", "The remaining notes are on the crystal's structure and ground state.", "A partly filled 5f shell has several states in r²SCAN, and a calculation can end in one that is up to 0.1 eV per atom above the lowest, with another gap and another ranking of the magnetic orders. In our tests, r²SCAN's volumes for metals with moments on uranium ran from 4% too small to 7% too large.", "DFT can miss strong correlation in the 5f bands of uranium, so the real states at the Fermi level may be quite different.", "The ground state's two gaps alone don't show whether spin–orbit coupling has inverted the bands.", "r²SCAN+rVV10 can give a metal moments that are too large, or that the real one lacks, and can choose the wrong order."], "caution": "The crystal's structure or ground state is in some doubt; see the notes after the results.", "structure": {"cell": {"a": 7.981, "b": 14.05, "c": 8.882, "beta": 109.34}, "sites": [["Cs", "2a", 0, 0, 0], ["K", "2d", 0, 0.5, 0.5], ["K", "4g", 0, 0.3439, 0], ["U", "4h", 0, 0.1663, 0.5], ["Te", "4i", 0.2146, 0, 0.7032], ["Te", "8j", 0.2417, 0.1872, 0.2903]], "relaxed_in": "r²SCAN+rVV10", "starting_structure": "a calculated one, made by putting other elements into a structure from the Materials Project or the Crystallography Open Database and relaxing it with the learned potential PET-OMat"}, "values": {"filled_shells": {"Cs 5p": {"electrons_per_atom": 6.0, "centre_eV": -8.67, "lower_mark_eV": -9.1, "upper_mark_eV": -8.5}, "K 3p": {"electrons_per_atom": 6.0, "centre_eV": -14.25, "lower_mark_eV": -14.5, "upper_mark_eV": -13.7}, "U 6d": {"electrons_per_atom": 2.4, "centre_eV": null, "lower_mark_eV": null, "upper_mark_eV": -1.6}, "U 5f": {"electrons_per_atom": 2.9, "centre_eV": -0.79, "lower_mark_eV": -1.7, "upper_mark_eV": -0.2}, "Te 5s": {"electrons_per_atom": 1.7, "centre_eV": -10.42, "lower_mark_eV": -10.8, "upper_mark_eV": -9.8}, "Te 5p": {"electrons_per_atom": 4.7, "centre_eV": -1.92, "lower_mark_eV": -3.0, "upper_mark_eV": -1.1}}, "states_at_the_fermi_level_per_eV_per_atom": 0.18, "mean_states_per_eV_per_atom_in_ranges_from_the_fermi_level": {"−1.5 to 0 eV": 0.85, "−0.3 to 0 eV": 0.42, "0 to 0.3 eV": 0.2, "0 to 1.5 eV": 0.52}, "shares_at_the_fermi_level_percent": {"U 5f": 76, "Te 5p": 16, "U 6d": 5, "Te 5s": 1, "the rest": 2}, "states_at_the_fermi_level_per_eV_per_atom_of_its_element": {"U 6d": 0.051, "U 5f": 0.81, "Te 5s": 0.004, "Te 5p": 0.056}}, "ground_state": {"method": "r²SCAN+rVV10", "program": "our DFT code", "energy_above_hull_meV_per_atom": 9, "magnetic_order": "ferromagnetic", "kind_of_order_is_decided_in_this_method": false}, "notes_on_the_results": {"notes": ["Part of U 6d lies far down, among the s bands, which pull its lower mark down to −10.4 eV, and can pull its centre too, which comes out at −3.21 eV, so neither is given as a value.", "Energies are from the Fermi level, and states are counted down to −12 eV, or −17 for Cs 5p, K 3p, U 6d, Te 5s and Te 5p. A shell may have gaps between its marks, so its centre is a mean and needn't be a level. Weight in a distant band can pull a mark far out, and the centre too.", "Within 1.5 eV of the Fermi level the density of states, per eV and atom and averaged over about 0.1 eV, is highest (1.87) at −1.20 eV. It stays above half of that from −1.88 to −0.98 eV, which reaches beyond those 1.5 eV. Within 1.5 eV of the Fermi level it is lowest (0.095) at −0.45 eV.", "The remaining notes are on the crystal's structure and ground state.", "The ground state's moments on uranium are the spins alone, without the orbital moments that spin–orbit coupling brings. The real moments on uranium, and their order, may be quite different, and in many such metals they vanish.", "The magnetic order is undecided, since an order that lay near or below parallel spins in rougher runs has no final run on this structure.", "The gap depends on the magnetic order: on the k-points of the final runs in r²SCAN+rVV10, an order with opposed spins at +13.5 meV per U has a gap of about 0.4 eV, where the given order has none.", "The ground state's bands, in r²SCAN+rVV10, touch or overlap only slightly, and that functional can close a real gap."]}, "run_times": {"this_property": ["Our DFT code, r²SCAN+rVV10 single point with density of states (24 atoms, 75 k-points, 360-point k-mesh for the density of states, spin-polarised): 20 min on 32 vCPUs (AMD EPYC)."]}}